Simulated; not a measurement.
{"formula": "Sr6YAl(BO3)6", "space_group": "R-3", "property": "orbital make-up of the electronic states", "method": {"name": "r²SCAN, with Löwdin's projections of the states", "program": "our DFT code", "known_error": "In our tests on 61 crystals, our DFT code and VASP agreed within 0.05 eV on a centre and 1 point on a share nine times in ten, but another choice of orbitals often changes a share by 10 to 60% of itself, and typically moves a centre by 0.1 eV, or by 0.3 for an early metal's d and 0.7 for a metal's p."}, "notes": ["Our DFT code projects the states on free atoms' orbitals, made orthogonal by Löwdin's method, and our own script averages over energy, so counts and shares are approximate.", "A shell's centre is the mean energy of the middle 80% of its filled states, over all its element's atoms, and its marks are the means around their 10% and 90% points. Its count includes its share of the bonds, so a formally empty shell has one too.", "What a shell has below the lowest energy that is counted, as in the 2s bands of N, O and F, is left out, so its count can be short.", "Energies are from the valence-band top, and states are counted down to −12 eV. A shell may have gaps between its marks, so its centre is a mean and needn't be a level. Weight in a distant band can pull a mark far out, and the centre too.", "The shares of the highest filled and the lowest empty state are means over any states that are degenerate with them. Those within 0.3 eV can differ, since a flatter band nearby can outweigh that state.", "The empty d shell of Sr is projected on for the shares, and not for the counts.", "The d shells of Sr and Y are wide enough to take in part of the neighbours' states, so their weight in the filled states can be too high.", "The remaining notes are on the crystal's structure and ground state.", "The gap in r²SCAN is typically 20 to 30% too narrow, by our tests."], "caution": "Some of these results are doubtful; see the notes after them.", "structure": {"cell": {"a": 12.164, "c": 9.089}, "sites": [["Sr", "18f", 0.042, 0.4725, 0.3045], ["Y", "3a", 0, 0, 0], ["Al", "3b", 0, 0, 0.5], ["B", "18f", 0.0573, 0.1901, 0.244], ["O", "18f", 0.0088, 0.2633, 0.195], ["O", "18f", 0.0312, 0.8701, 0.151], ["O", "18f", 0.0413, 0.1494, 0.3884]], "relaxed_in": "r²SCAN", "starting_structure": "a calculated one from the Materials Cloud three-dimensional crystals database, as copied in the data set Massive Atomic Diversity"}, "values": {"filled_shells": {"Y 4d": {"electrons_per_atom": 1.1, "centre_eV": -3.09, "lower_mark_eV": -5.2, "upper_mark_eV": -1.0}, "Al 3p": {"electrons_per_atom": 0.8, "centre_eV": -4.9, "lower_mark_eV": -6.3, "upper_mark_eV": -1.7}, "B 2p": {"electrons_per_atom": 1.1, "centre_eV": -4.04, "lower_mark_eV": -4.9, "upper_mark_eV": -2.9}, "O 2p": {"electrons_per_atom": 5.1, "centre_eV": -2.32, "lower_mark_eV": -5.1, "upper_mark_eV": -0.4}}, "shares_within_0.3_eV_of_the_valence_band_top_percent": {"O 2p": 95, "Sr 4d": 3, "the rest": 2}, "shares_within_0.3_eV_of_the_conduction_band_bottom_percent": {"Sr 4d": 9, "O 2p": 5, "B 2p": 2, "the rest": 84}, "shares_of_the_highest_filled_state_percent": {"O 2p": 96, "Sr 4d": 2, "the rest": 2}, "shares_of_the_lowest_empty_state_percent": {"Sr 4d": 6, "O 2p": 2, "B 2p": 2, "the rest": 90}}, "ground_state": {"method": "r²SCAN", "program": "our DFT code", "energy_above_hull_meV_per_atom": 0, "magnetic_order": "none"}, "notes_on_the_results": {"notes": ["The rest of the states lies in shells that aren't named, such as most elements' outer s, or in no orbital, as between the atoms. At the conduction-band bottom it is so large that the named shells are a poor description. Most metals' empty p shells aren't projected on, so their neighbours' counts and shares take in part of that weight."]}, "run_times": {"this_property": ["Our DFT code, r²SCAN single point with density of states, 2 runs (32 atoms, 4×4×4 k-mesh, 8×8×8 k-mesh for the density of states): 35 to 44 s each on 16 vCPUs (AMD EPYC).", "Of these, the runs added for the analysis of the shells (methods run: r²SCAN) used 12 vCPU-minutes.", "Of these, the runs added for the analysis of the band edges (methods run: r²SCAN) used 9.3 vCPU-minutes.", "A calculation may also rest on runs that weren't added for it."]}}